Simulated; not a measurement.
{"formula": "BaCu4S3", "space_group": "Cmcm", "property": "surface energy and band edges", "of": {"face": "(1 5 0)", "termination": "half a plane of Cu, with BaS3 at 0.49 Å beneath it as cut"}, "method": {"name": "r²SCAN on a slab, with HSE06 for the band edges that are marked so", "program": "dft", "known_error": "In our tests on ten faces, ionisation energies were on average 0.4 eV off in HSE06 and 0.8 in r²SCAN, and up to 1.1 and 1.7 too low (MgO), and seven faces' affinities 0.3 and 0.4 eV off on average, and up to 0.9 and 1.2; the surface energy is untested."}, "notes": ["The cut leaves half of one plane on each side, and a face that ends in a whole plane can have very different values.", "The slab is bare and stoichiometric. A learned potential (PET-OMat) chose its cut and starting positions, from which r²SCAN relaxed it, with its middle held. A reconstruction may have been missed.", "The remaining notes are on the crystal's structure and ground state.", "r²SCAN puts Cu's and Ag's filled d levels too high, so such a compound's gap is typically 0.6 to 1.1 eV too narrow, and can close."], "caution": "Some of these results are doubtful; see the notes after them.", "structure": {"cell": {"a": 3.93, "b": 14.476, "c": 10.099}, "sites": [["Ba", "4c", 0, 0.2544, 0.25], ["Cu", "8f", 0, 0.092, 0.5218], ["Cu", "8f", 0, 0.5026, 0.1267], ["S", "4c", 0, 0.9422, 0.25], ["S", "8f", 0, 0.3504, 0.5513]], "relaxed_in": "r²SCAN", "starting_structure": "a measured one from the Crystallography Open Database", "slab": {"atoms": 128, "thickness_A": 18.6, "surface_cell": {"a": 10.1, "b": 12.2, "gamma": 90.0}}}, "values": {"surface_energy_J_per_m2": 0.36, "ionisation_energy_eV": 3.75, "electron_affinity_eV": 3.56, "ionisation_energy_hse06_eV": 4.19, "electron_affinity_hse06_eV": 3.31, "gap_at_face_eV": 0.19, "tensile_surface_stress_averaged_over_directions_N_per_m": -0.1, "outer_atoms_move_out_from_slab_middle_A": {"Cu": {"least": -0.27, "greatest": 0.09}}}, "ground_state": {"method": "r²SCAN", "program": "dft", "energy_above_hull_meV_per_atom": 9, "magnetic_order": "none"}, "notes_on_the_results": {"notes": ["Relaxing moves S atoms by up to 1.8 Å, so the values are of a face that has rearranged, and may no longer end as it was cut.", "The cut breaks 11.4 Ba–S (3.19 to 3.35 Å) and 9.7 Cu–S (2.26 to 2.84 Å) bonds per nm², besides 8.1 Cu–Cu (2.56 to 2.79 Å) contacts, for the two new faces together."]}, "run_times": {"this_property": ["The learned potential PET-OMat, first guess at the structure, which DFT may not use (16 atoms): 8 s on 4 vCPUs (Intel Xeon).", "The learned potential PET-OMat, screening and relaxations of candidate slabs, 3 runs (at most 128 atoms): from 87 s (1 face) to 18 min (14 faces) on 16 vCPUs, summing to 22 min.", "r²SCAN relaxation in a fixed cell, 6 runs (cell with vacuum): from 18 s (32 atoms, 18 k-points, 4 steps) to 3.4 min (144 atoms, 6 k-points, 6 steps) on 16 vCPUs, summing to 8.9 min.", "r²SCAN single point, 8 runs: from 19 s (32 atoms, 24 k-points, cell with vacuum) to 4.1 min (128 atoms, 9 k-points, cell with vacuum) on 16 vCPUs, summing to 10 min.", "r²SCAN single point, 3 runs: from 23 s (16 atoms, 135 k-points) to 42 s (32 atoms, 10 k-points, cell with vacuum) on 4 vCPUs (Intel Xeon), summing to 97 s.", "r²SCAN single point with band energies, 3 runs (cell with vacuum): from 78 s (48 atoms, 24 k-points, bands at 21 k-points) to 5.4 min (144 atoms, 6 k-points, bands at 12 k-points) on 16 vCPUs (Intel Xeon), summing to 12 min.", "r²SCAN single point with band energies (16 atoms, 81 k-points, bands at 1 k-point): 17 s on 4 vCPUs (Intel Xeon).", "HSE06 single point with band energies (16 atoms, 81 k-points, bands at 1 k-point): 69 s on 16 vCPUs (Intel Xeon).", "HSE06 single point, 3 runs: from 66 s (16 atoms, 81 k-points) to 7.5 min (80 atoms, 4 k-points, cell with vacuum) on 16 vCPUs, summing to 9.7 min.", "Together these used 17 vCPU-hours.", "These runs were for 3 cuts of its faces together."]}}